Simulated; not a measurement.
{"film": "amorphous In–Ga–Zn oxide (In:Ga:Zn = 1:2:1)", "defect": "one added H", "method": "Plane-wave PAW DFT in VASP 6.6.1, with the potentials In_d, Ga_d_GW, Zn, O and H, at 450 eV, in a periodic amorphous cell of about 72 metal atoms, made self-consistent at the one k-point (¼, ¼, ¼). Each run begins with a rough one in PBEsol, which in a charged cell gives a BRMIX warning, as it starts from neutral atoms. Every run is a single point at a structure that r²SCAN relaxed in our DFT code, in a cell that a learned potential had quenched. A defect's structure is a minimum from a search about one site. It needn't be the lowest there, nor its charge the stable one. The cell has one defect for about 100 O, and a uniform background cancels any charge. Its O are matched to the perfect film's by the least movement, which also names any vacant site, and a distance from the defect is from the nearest of that site and its H. r²SCAN and LAK are meta-GGAs, and HSE06 is a screened hybrid. A shift is a core electron's binding energy, as XPS sees it, less its element's mean in the perfect cell. An initial-state shift has no hole, and is that of the depth of r²SCAN's 1s level, for the metals too. A shift with the hole comes from the cost in total energy of taking an electron from one atom's O 1s, In 3d, Ga 2p or Zn 2p shell and out of the cell, while the valence electrons relax, without spin, and the atoms and the other core electrons are held. That cost less the 1s level's depth is set against its mean over eight O, or two atoms of that metal, drawn at random from the perfect cell, and the difference is added to the initial-state shift. A defect's cell is aligned with the perfect one on the levels of the half of the atoms that lie furthest from the defect. The atoms described are any hydroxyl's O, the nearest metal to any H on metal and, where electrons are trapped, the nearby metal or pair of metals whose spheres gain most s electrons in r²SCAN. Beside an H, those must also match the metals that hold the electrons in our DFT code. If that leaves no O or no metal, the most changed one is added, which is that within 4 Å whose 1s level the defect moves most, up or down. In, Ga and Zn count as bonded to O within 2.65, 2.35 and 2.5 Å, and to H within 2.45, 2.2 and 2.25, and H to O within 1.3.", "film's_making": "The film is modelled by 8 cubic, periodic and stoichiometric cells of 171 atoms, with no surface and no hydrogen of their own. A learned potential cooled each from a melt, at 10 K/ps from 1,900 to 700 K, at no pressure. r²SCAN relaxed the cells to zero pressure, though a cube keeps a shear stress of about 1 GPa, and aged them: it put a vacancy (neutral, and +2) or a proton at each O, or a hydride beside each metal atom, relaxed, undid that and relaxed again, and kept any form that was over 0.04 eV lower with no O–O or metal–metal bond. A wider search can still find lower ones. A sputtered or ALD film isn't made so, and its structure may differ.", "known_errors": "An initial-state shift can have the wrong sign beside a defect: in our first 450 or so defects, r²SCAN's hole added 0.4 to 1.0 eV at a hydroxyl, and took 0.3 to 1.0 eV from a metal with trapped electrons, 0.2 ± 0.1 from a hydride's metal and 0.1 ± 0.2 from an O beside a vacancy. Beside a charged defect that was alone, with no free carriers, the shifts would be roughly 0.2 eV higher for each positive charge and lower for each negative one, which can be 100% of them, and that isn't added. The few drawn atoms leave the zero of the shifts with a hole unsure by about 0.04 eV, or 8% of a shift of 0.5 eV. In five defects' cells, a cutoff of 600 eV or four k-points moved r²SCAN's shifts by at most 0.01 eV, or 2% of their mean size. Between gases, such shifts were within about 5% of those of PySCF with all electrons, though each metal had only two or three gases. No larger cell was tried, and no second code has repeated a film.", "lab_check": "Against hydroxyls' measured O 1s shifts in eight crystalline hydroxides and oxyhydroxides, r²SCAN's were 14% (0.16 eV) off on average, mostly too small, which passes our bar of 25%. LAK's and HSE06's were 12% off. In amorphous InGaZnO₄, ZnGa₂O₄ and ZnAl₂O₄, seven separations of O 1s from a metal's line, less the same in that metal's own oxide, were 92% (0.23 eV) off in r²SCAN, which misses that bar, though the sources themselves scatter by 0.1 to 0.3 eV. The shifts of metal–metal bonds in GaSe and InSe had the right sign and were 33% too small, but are too few for a test. No shift at a vacancy or a hydride was checked.", "series": "XPS shifts: added H atoms in amorphous In–Ga–Zn oxide (In:Ga:Zn = 1:2:1)", "cell": {"name": "cell 1, site 132", "atoms_with_no_defect": "In18 Ga36 Zn18 O99", "side_Å": 12.86, "film's_density_g/cm³": 5.66}, "charge": "+1", "hydrogen_is": "a hydroxyl", "atoms_within_4_Å_of_the_defect_or_described_below,_by_their_numbers_in_this_cell,_xyz_in_Å": "H 171: 0.00 0.00 0.00; O 72: 0.18 0.46 0.85; O 144: 0.12 -1.52 -1.27; O 81: -1.08 1.42 -1.26; Ga 26: -0.81 2.20 0.40; Ga 25: 0.50 -1.18 2.01; Zn 63: 2.21 1.02 0.15; O 113: -1.15 -1.93 1.39; O 132: 2.15 -1.15 1.02; Ga 46: -1.31 -2.32 -0.44; O 90: 2.30 0.06 -1.59; Zn 69: 0.77 -0.37 -2.79; Ga 53: -2.64 0.43 -1.33; O 88: 1.05 2.82 0.46; In 4: 2.10 -2.06 -0.88; O 129: -2.76 -1.37 -1.12; O 161: -2.48 1.82 1.17; O 116: 0.21 -0.18 3.57", "atoms": [{"line": "O 1s of atom 72", "is": "a hydroxyl's O", "neighbours_(and_how_many_O_each_metal_has)": "Ga at 2.03 Å (5 O), Ga at 2.05 Å (5 O), Zn at 2.22 Å (5 O); H at 0.981 Å", "from_the_defect_Å": 0.98, "in_the_perfect_film": "Ga at 1.87 Å (5 O), Ga at 1.88 Å (5 O), Zn at 2.01 Å (5 O)", "moved_from_there_Å": 0.43, "initial-state_shift_in_r²SCAN_eV": 0.48, "of_which_the_change_from_the_perfect_film_eV": 1.42, "shift_with_the_hole_eV": {"r²SCAN": 1.01, "LAK": 1.1, "HSE06": 1.0}}, {"line": "Zn 2p of atom 63", "is": "the most changed metal within 4 Å", "neighbours": "O at 1.98, 1.99, 2.16, 2.22 and 2.34 Å; nearest metal Ga at 3.22 Å", "from_the_defect_Å": 2.44, "in_the_perfect_film": "O at 2.01, 2.02, 2.02, 2.24 and 2.30 Å; nearest metal Ga at 3.04 Å", "moved_from_there_Å": 0.12, "initial-state_shift_in_r²SCAN_eV": 0.29, "of_which_the_change_from_the_perfect_film_eV": 0.42, "shift_with_the_hole_eV": {"r²SCAN": 0.37, "LAK": 0.41, "HSE06": 0.41}}], "other_atoms_within_4_Å": {"columns": "the atom (and its neighbours), its distance from the defect in Å, its initial-state shift in r²SCAN, and the change in that from the perfect film, in eV", "rows": ["O 144 (InGaZn) 1.98 -0.34 0.15", "O 81 (InGa2) 2.18 -0.13 0.08", "Ga 26 (5 O) 2.38 0.37 0.40", "Ga 25 (5 O) 2.39 0.24 0.34", "O 113 (InGa2) 2.64 0.31 -0.02", "O 132 (InGa2Zn) 2.64 0.34 0.18", "Ga 46 (4 O) 2.69 -0.12 0.04", "O 90 (InZn3) 2.80 -0.01 0.10", "Zn 69 (4 O) 2.92 -0.08 0.12", "Ga 53 (4 O) 2.99 0.13 0.04", "O 88 (InGa2Zn) 3.04 0.61 0.46", "In 4 (5 O) 3.07 -0.20 0.19", "O 129 (InGa2) 3.28 0.28 0.04", "O 161 (Ga2Zn) 3.29 -0.01 0.11", "O 116 (Ga3) 3.58 0.10 0.23"]}, "initial-state_shifts_in_r²SCAN_of_the_cell's_98_O_other_than_a_hydroxyl's": {"mean_change_from_the_perfect_film_of_the_9_within_4_Å_eV": 0.15, "greatest_eV": {"here": 0.77, "at_the_same_sites_in_the_perfect_film": 0.74}, "number_over_+0.8_eV": {"here": 0, "at_the_same_sites_in_the_perfect_film": 0}}, "rough_addition_to_the_shifts_beside_the_defect_if_it_were_alone,_with_no_background_or_free_carriers,_as_a_point_charge_in_the_film's_calculated_static_permittivity_eV": 0.21, "mean_seconds_for_one_hole_on_16_vCPUs,_with_the_last_two_starting_from_r²SCAN's_orbitals": {"the start in PBEsol": 254, "r²SCAN": 442, "LAK": 469, "HSE06": 2378}, "run_times": ["r²SCAN ground state, with core levels and field gradients, in VASP, 2 runs (171 to 172 atoms): 622 to 694 s each on 16 vCPUs (AMD EPYC, Intel Xeon).", "single points with a core hole in r²SCAN, then LAK, then HSE06, in VASP, 2 runs (172 atoms): 3,177 to 3,913 s each on 16 vCPUs (AMD EPYC, Intel Xeon).", "LAK ground state, with core levels and field gradients, in VASP (172 atoms): 1,148 s on 16 vCPUs (AMD EPYC).", "HSE06 ground state, with core levels and field gradients, in VASP (172 atoms): 2,093 s on 16 vCPUs (Intel Xeon)."]}